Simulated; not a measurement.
{"formula": "Zr6Al2P", "space_group": "P-62m", "property": "Bader charges", "method": {"name": "r²SCAN, with Bader's analysis of the density", "program": "our DFT code", "known_error": "In our tests on over 100 crystals, our DFT code's and VASP's mean charges of an element differed by 0.01 e in the median, and by about 0.3 e at most, in perchlorates, where our DFT code's match a calculation with all the electrons."}, "notes": ["Sites are numbered by element in the order of the structure's list, and are given only where an element's atoms differ by 0.05 e or more.", "A Bader charge is not an oxidation state: in a salt it's usually smaller, and in an alloy it also counts how the atoms share the space.", "Our own script averages the atoms' charges, and gives any maximum of the density on a bond between two like atoms of a non-metal or metalloid to those atoms.", "Electrons between the atoms, as in an electride, count as an atom's unless the density has a maximum there."], "structure": {"cell": {"a": 7.582, "c": 3.7}, "sites": [["Zr", "3f", 0.2543, 0, 0], ["Zr", "3g", 0.6051, 0, 0.5], ["Al", "2c", "1/3", "2/3", 0], ["P", "1b", 0, 0, 0.5]], "relaxed_in": "r²SCAN", "starting_structure": "a calculated one from the Alexandria database"}, "values": {"mean_charges_e": {"Zr": 0.83, "Al": -1.43, "P": -2.1}, "charges_of_unlike_sites_e": {"Zr1": 0.75, "Zr2": 0.91}, "mean_basin_volumes_Å3": {"Zr": 18.7, "Al": 24.6, "P": 22.7}}, "ground_state": {"method": "r²SCAN", "program": "our DFT code", "energy_above_hull_meV_per_atom": 15, "magnetic_order": "none"}, "run_times": {"this_property": ["Our DFT code, r²SCAN single point with Bader charges (9 atoms, 637 k-points): 36 s on 4 vCPUs (AMD EPYC)."]}}